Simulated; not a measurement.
{"formula": "Rb2CrF6", "space_group": "Fm-3m", "property": "phonon spectrum", "method": {"name": "harmonic phonons by finite displacements in r²SCAN+U", "program": "The DFT code for the forces and phonopy 4.13 for the interpolation, with our own scripts for the force constants and sums", "known_error": "In our tests of r²SCAN on magnetic insulators, mostly with a U, the highest optical frequency at Γ, without any longitudinal shift, was typically 1% from the measured one and at worst 35% (17 crystals), and the entropy, which lacks the spins' part, up to 22% too low (4)."}, "notes": ["The force constants are from frozen waves at 4 distinct wavevectors, on a superlattice that is at least 12 Å across.", "Its magnetic state has less symmetry than its space group, as has any distortion that comes with it, which can split modes, and where it makes two kinds of one named point, the softer is listed.", "The LO–TO splitting is from Born charges and ε∞ found by perturbation theory with PBEsol+U, on the crystal as relaxed in PBEsol+U, with a U of 2.8 eV on Cr, so the longitudinal modes and the highest frequency are less sure than the rest.", "The optical frequencies at Γ are without the shift of the longitudinal modes.", "The sums over the modes are given whether or not the crystal survives to each temperature, and leave out anharmonicity, thermal expansion and the spins' part.", "An instability between the calculated wavevectors could be missed, as could a weak one to a uniform strain.", "The Debye temperature is that of a Debye spectrum with the same mean frequency, and can lie far from the usual one, which rests on the sound waves.", "The dispersion's lines are in the reciprocal axes of the conventional cell, and run from Γ up to the wave that doubles the primitive cell. A point with * is interpolated, which is least sure for the lowest branches, and can make a real mode imaginary. At ζ = 0 the longitudinal modes have their shift for that direction. The moments make some equivalent directions unlike. Each line is only one of those, and its indices don't say which.", "The remaining notes are on the crystal's structure and ground state.", "A real form can lie above another if it is made at high pressure or temperature. DFT can also misrank two forms, as r²SCAN puts rutile above anatase, and hcp Co above bcc.", "In our tests on five chlorides and bromides, the gap in r²SCAN with a U was up to 1.5 eV too narrow. We have tested no fluoride, whose gap may be several eV too narrow.", "r²SCAN+U can choose the wrong magnetic order, or give one to a crystal that really has none."], "caution": "Some of these results are doubtful; see the notes after them.", "structure": {"cell": {"a": 8.49}, "sites": [["Rb", "8c", 0.25, 0.25, 0.25], ["Cr", "4a", 0, 0, 0], ["F", "24e", 0.2153, 0, 0]], "relaxed_in": "r²SCAN+U (U = 1 eV on Cr)", "starting_structure": "a calculated one from the Materials Project"}, "values": {"has_imaginary_modes": false, "highest_frequency_cm-1": 671, "optical_frequencies_at_gamma_cm-1": [71, 71, 75, 82, 82, 82, 98, 99, 99, 182, 182, 228, 290, 292, 292, 303, 320, 320, 390, 390, 597, 603, 613, 613], "highest_longitudinal_frequency_at_gamma_cm-1": 671, "frequencies_at_zone_boundary_cm-1": {"L": [37, 37, 64, 64, 76, 81, 88, 88, 94, 94, 98, 98, 187, 187, 226, 288, 288, 300, 317, 320, 320, 403, 403, 596, 604, 604, 661], "X": [56, 56, 61, 61, 65, 76, 91, 93, 94, 95, 98, 98, 187, 188, 231, 286, 287, 303, 308, 321, 329, 375, 450, 596, 609, 615, 639]}, "dispersion_cm-1": {"(ζ, 0, 0)": {"ζ = 0": [0, 0, 0, 71, 71, 75, 82, 82, 82, 98, 99, 134, 182, 183, 228, 290, 292, 292, 306, 320, 327, 390, 390, 597, 606, 613, 667], "ζ = 1/2*": [31, 32, 57, 72, 74, 75, 75, 81, 85, 98, 99, 120, 184, 186, 229, 288, 290, 297, 307, 321, 329, 382, 421, 596, 607, 614, 653], "ζ = 1": [56, 56, 61, 61, 65, 76, 91, 93, 94, 95, 98, 98, 187, 188, 231, 286, 287, 303, 308, 321, 329, 375, 450, 596, 609, 615, 639]}, "(ζ, ζ, 0)": {"ζ = 0": [0, 0, 0, 71, 71, 75, 82, 82, 82, 98, 99, 134, 182, 183, 228, 290, 292, 292, 310, 320, 325, 390, 390, 597, 609, 613, 664], "ζ = 1/2*": [35, 48, 65, 70, 71, 79, 82, 84, 86, 95, 102, 108, 184, 189, 229, 290, 291, 293, 314, 320, 326, 402, 404, 596, 604, 616, 650], "ζ = 1": [56, 56, 61, 61, 65, 76, 91, 93, 94, 95, 98, 98, 187, 188, 231, 286, 287, 303, 308, 321, 329, 375, 450, 596, 609, 615, 639]}, "(ζ, ζ, ζ)": {"ζ = 0": [0, 0, 0, 71, 71, 75, 82, 82, 82, 98, 99, 134, 182, 183, 228, 290, 292, 292, 304, 320, 328, 390, 390, 597, 604, 613, 670], "ζ = 1/4*": [23, 24, 53, 73, 75, 75, 80, 82, 83, 98, 99, 122, 182, 187, 229, 288, 292, 297, 304, 320, 329, 395, 396, 596, 600, 608, 669], "ζ = 1/2": [38, 38, 66, 67, 77, 78, 88, 90, 94, 94, 97, 98, 182, 190, 231, 287, 291, 303, 305, 320, 330, 401, 403, 595, 596, 604, 669]}}, "density_of_states": {"bin_width_cm-1": 40, "percent_of_modes": [3, 20, 21, 0, 7, 4, 0, 15, 7, 4, 3, 0, 0, 0, 4, 7, 3]}, "mean_frequency_cm-1": 246, "mean_frequency_by_element_cm-1": {"Rb": 76, "Cr": 377, "F": 280}, "debye_temperature_of_the_mean_frequency_K": 471, "widest_gap_cm-1": 145, "branch_groups": [{"branches": 12, "range_cm-1": [0, 134], "kinetic_energy_percent": {"Rb": 50, "F": 42}}, {"branches": 2, "range_cm-1": [182, 190], "kinetic_energy_percent": {"F": 99}}, {"branches": 1, "range_cm-1": [226, 231], "kinetic_energy_percent": {"F": 100}}, {"branches": 6, "range_cm-1": [286, 330], "kinetic_energy_percent": {"F": 90}}, {"branches": 2, "range_cm-1": [375, 450], "kinetic_energy_percent": {"F": 99}}, {"branches": 4, "range_cm-1": [595, 671], "kinetic_energy_percent": {"F": 65, "Cr": 35}}], "zero_point_energy_meV_per_atom": 45.7, "vibrational_free_energy_meV_per_atom": {"50 K": 45, "100 K": 40, "200 K": 22, "298 K": -6, "600 K": -131, "1000 K": -355}, "vibrational_entropy_J_per_K_mol_atoms": {"50 K": 5.0, "100 K": 12.2, "200 K": 23.2, "298 K": 31.2, "600 K": 47.2, "1000 K": 59.6}, "isochoric_heat_capacity_J_per_K_mol_atoms": {"50 K": 7.8, "100 K": 13.0, "200 K": 18.7, "298 K": 21.4, "600 K": 23.9, "1000 K": 24.5}, "isochoric_specific_heat_at_298_K_J_per_g_K": 0.571, "mean_on_site_force_constant_N_per_m": {"Rb": 33, "Cr": 619, "F": 122}, "rms_displacement_along_one_axis_at_298_K_Å": {"Rb": 0.158, "Cr": 0.137, "F": 0.174}, "rms_displacement_along_one_axis_at_0_K_Å": {"Rb": 0.055, "Cr": 0.047, "F": 0.074}}, "ground_state": {"method": "r²SCAN+U", "program": "dft", "energy_above_hull_meV_per_atom": 8, "magnetic_order": "ferromagnetic", "kind_of_order_is_decided_in_this_method": false}, "notes_on_the_results": {"notes": ["The zone's boundary is listed only where a wave doubles the cell. The softest mode there has 47% of its kinetic energy on Rb, 35% on F and 18% on Cr, and moves the atoms mostly across the wavevector.", "The forces are those of its calculated ferromagnetic order at 0 K.", "Its d or f orbitals are ordered, and how its modes split depends on which of their states the search found.", "The remaining notes are on the crystal's structure and ground state.", "The crystal lies 8 meV per atom above another structure of this formula, one from OQMD in space group P-3m1.", "The magnetic order is undecided, since the lowest states are too close to rank with confidence."]}, "run_times": {"this_property": ["r²SCAN+U single point (9 atoms, 6×6×6 k-mesh, spin-polarised): 16 s on 4 vCPUs (AMD EPYC).", "r²SCAN+U single point, 30 runs (spin-polarised): from 26 s (9 atoms, 6×6×6 k-mesh) to 56 s (18 atoms, 108 k-points) on 16 vCPUs (AMD EPYC), summing to 22 min.", "PBEsol+U single point, 4 runs (9 atoms, spin-polarised): from 6 s (3×3×3 k-mesh, light settings) to 8 s (4×4×4 k-mesh) on 4 vCPUs (AMD EPYC), summing to 27 s.", "PBEsol+U search for the lowest filling of the orbitals, 2 runs (9 atoms, 16 k-points, spin-polarised, light settings): 3 to 13 s each on 4 vCPUs (AMD EPYC).", "PBEsol+U relaxation (9 atoms, 4×4×4 k-mesh, spin-polarised, 6 steps): 13 s on 4 vCPUs (AMD EPYC).", "PBEsol+U relaxation (9 atoms, 6×6×6 k-mesh, spin-polarised, 2 steps): 8 s on 16 vCPUs (AMD EPYC).", "PBEsol+U single point with band energies, 2 runs (9 atoms, 6×6×6 k-mesh, spin-polarised): 16 s (bands at 27 k-points) and 17 s (bands at 60 k-points) on 4 vCPUs (AMD EPYC).", "PBEsol+U DFPT permittivity and Born charges with their ground state (9 atoms, 5×5×5 k-mesh, further k-points of its own for the field's response, spin-polarised): 16 s on 16 vCPUs (AMD EPYC).", "phonopy, phonon spectrum and thermal properties from given force constants (9 atoms): 3 s on 4 vCPUs (Intel Xeon).", "phonopy, phonon density of states from given force constants (9 atoms): 3 s on 4 vCPUs (Intel Xeon).", "phonopy, phonon dispersion from given force constants (9 atoms): 1 s on 4 vCPUs (Intel Xeon).", "Together these used 6.1 vCPU-hours."]}}